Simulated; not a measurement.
{"formula": "CsSbSe2", "space_group": "P2_1/c", "property": "relaxed structure and ground state", "method": {"name": "r²SCAN-L", "program": "VASP 6.6.1", "in_general": "The crystal is relaxed with density functional theory in VASP, a plane-wave PAW code, using r²SCAN-L, a meta-GGA functional that takes the density's Laplacian in place of the orbitals' kinetic energy, with spin. DFT starts from a learned potential's guess (PET-MAD or PET-OMat) where that lies near the starting structure, and from the starting structure too where the guess goes far. A few collinear magnetic orders are tried wherever a moment survives, and the relaxation keeps the starting symmetry unless such an order lowers it. All this is at 0 K, for perfectly ordered crystals, without zero-point energy, spin–orbit coupling, a Hubbard U or long-range dispersion forces. VASP gives the energies, forces and stresses, and our own optimiser moves the atoms and the cell, with the stress corrected for the finite cutoff. With moments it converges badly in VASP at these settings. In our tests on 16 small magnets a tenth of its runs failed, and only four crystals had a result after four or more hours on 16 CPUs. Four elements that it doesn't take here converged in it to energies that seem too low by over 0.1 eV per atom, and a compound could do the same.", "caveats": ["In our tests this functional took one or more elements, which it isn't run on, to energies that seem too low by over 0.1 eV per atom. A compound could do the same."]}, "structure": {"cell": {"a": 7.875, "b": 10.227, "c": 7.454, "beta": 101.72}, "sites": [["Cs", "4e", 0.1585, 0.5647, 0.2851], ["Sb", "4e", 0.4037, 0.1634, 0.3537], ["Se", "4e", 0.1812, 0.2483, 0.5415], ["Se", "4e", 0.3127, 0.5739, 0.8015]], "relaxed_in": "r²SCAN-L", "starting_structure": "a measured one from the Crystallography Open Database", "before_relaxation": {"space_group": "P2_1/c", "cell": {"a": 15.47, "b": 10.161, "c": 7.422, "beta": 102.07}, "sites": [["Cs", "4e", 0.1638, 0.061, 0.2057], ["Cs", "4e", 0.3268, 0.5705, 0.2808], ["Sb", "4e", 0.0443, 0.6689, 0.1373], ["Sb", "4e", 0.4498, 0.1643, 0.3532], ["Se", "4e", 0.0854, 0.0627, 0.7108], ["Se", "4e", 0.1523, 0.7426, 0.9416], ["Se", "4e", 0.3315, 0.2482, 0.0303], ["Se", "4e", 0.4061, 0.5771, 0.8084]]}}, "values": {"volume_Å3_per_atom": 36.74, "density_g_per_cm3": 4.66, "formation_energy_eV_per_atom": -0.816, "band_gap_eV": 1.51, "least_direct_gap_eV": 1.64, "magnetic_order": "none"}, "measured": ["Measured at an unlisted temperature: a = 15.470 Å, b = 10.161 Å, c = 7.422 Å and β = 77.93° (Doklady Akademii Nauk SSSR 252, 872, 1980; COD 1540205). The relaxed volume is 3.0% larger. The relaxed crystal is more symmetric than the measured one: its cell's shape differs by strains of up to 0.9%, and its atoms are displaced by up to 0.21 Å. The measured crystal has twice as many atoms in its primitive cell."], "notes_on_the_results": {"notes": ["Relaxed CsSbSe₂: space group P2_1/c, 16 atoms in the primitive cell, 36.74 Å³ per atom, 4.66 g/cm³", "The crystal began in space group P2_1/c with 32 atoms in the primitive cell, and ended within 0.03 Å of this higher symmetry.", "Neighbours: Cs has 8 Se at 3.70 to 4.03 Å and 1 Sb at 3.93 Å [1 more Se at 4.57 Å]. Sb has 4 Se (3 at 2.54 to 2.77 and 1 at 3.18 Å) [SbSe₄, with angles of 88 to 175°]. Se1 has 2 Sb at 2.60 and 2.77 Å (100° apart) and 4 Cs (1 at 3.70, 1 at 3.73 and 2 at 3.74 Å). Se2 has 2 Sb at 2.54 and 3.18 Å (91° apart) and 4 Cs at 3.79 to 4.03 Å.", "DFT ends in this structure both from the starting structure and from a learned potential's guess.", "Formation energy: −0.816 eV per atom, from bcc Cs (space group Im-3m), rhombohedral Sb (space group R-3m) and trigonal Se (space group P3_121).", "Magnetism: no moments survive from a start with parallel spins.", "Band gap (r²SCAN-L): 1.51 eV, indirect, from a point near k = (0.1, 0, 0.32) to the zone-boundary point k = (0.5, 0, 0). The least direct gap is 1.64 eV, at the zone-boundary point k = (0.5, 0, 0). Here k is in the reciprocal axes of the conventional cell."]}, "run_times": {"this_calculation": ["The learned potential PET-MAD, first guess at the structure, which DFT may not use (32 atoms): 12 s on 4 vCPUs (AMD EPYC).", "VASP, r²SCAN-L single point, 2 runs (32 atoms, 4 k-points, spin-polarised, light settings): 16 to 32 min each on 16 vCPUs (AMD EPYC).", "VASP, r²SCAN-L single point (16 atoms, 8 k-points, spin-polarised, light settings): 44 min on 4 vCPUs (AMD EPYC).", "The learned potential PET-OMat, finite-difference Hessian to precondition DFT's relaxation, 6 runs: from 10 s (32 atoms) to 13 s (16 atoms) on 4 vCPUs, summing to 67 s.", "VASP, r²SCAN-L relaxation, 5 runs: from 21 min (16 atoms, 36 k-points, 3 steps) to 3.7 h (32 atoms, 4 k-points, 10 steps) on 16 vCPUs, summing to 7.6 h.", "VASP, r²SCAN-L relaxation (32 atoms, 24 k-points, 3 steps): 28 min on 32 vCPUs (AMD EPYC).", "VASP, r²SCAN-L single point with band energies (16 atoms, 16 k-points, bands at 129 k-points): 35 min on 16 vCPUs (AMD EPYC).", "Together these used 162 vCPU-hours."]}}